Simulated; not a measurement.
{"formula": "Rb2NbF6", "space_group": "P-3m1", "property": "infrared spectrum", "method": {"name": "r²SCAN, from the harmonic vibrations at Γ and the Born charges, with those charges from Berry phases, and with the electronic permittivity in HSE06", "program": "dft", "known_error": "In our tests of r²SCAN on 200 measured infrared and Raman lines of 41 crystals, half of the frequencies were within 1.6% and nine in ten within 7%, soft ones worst, but no intensity was compared with a measurement; none of those tests was on a magnet."}, "notes": ["In our tests HSE06's electronic permittivity was 5% below the measured one in MnO, and 7 to 25% below PBEsol+U's in four oxides.", "By symmetry, the optical modes are 3A1g + 4Eg, seen in Raman spectra alone; 3A2u + 4Eu, seen in infrared spectra alone; and A1u + A2g, seen in neither.", "Only a few kinds of bond are examined in naming a mode's motion, so it may also stretch others.", "The lines are at their harmonic, transverse frequencies. Stability away from Γ wasn't calculated. Intensities are areas, averaged over directions and for a mole of the formula as it's written. A relative one has the largest as 100, and is null where symmetry forbids the line. Brackets give the direction of the field that is absorbed. Only the main shares of the kinetic energy are given.", "The remaining notes are on the crystal's structure and ground state.", "r²SCAN can choose the wrong magnetic order, or give one to a crystal that really has none."], "caution": "The crystal's structure or ground state is in some doubt; see the notes after the results.", "structure": {"cell": {"a": 6.148, "c": 4.616}, "sites": [["Rb", "2d", "1/3", "2/3", 0.297], ["Nb", "1a", 0, 0, 0], ["F", "6i", 0.1605, 0.8395, 0.7807]], "relaxed_in": "r²SCAN", "starting_structure": "a measured one from the Crystallography Open Database"}, "values": {"infrared_active_lines": 7, "strongest_line_cm-1": 520, "its_intensity_km_per_mol": 1184, "total_intensity_km_per_mol": 2128, "highest_polar_longitudinal_frequency_cm-1": 607, "lines": [{"frequency_cm-1": 39, "symmetry": "A2g", "relative_intensity": null, "raman_active": false, "kinetic_energy": "F 100%", "motion": "turns NbF₆ groups"}, {"frequency_cm-1": 80, "symmetry": "A1g", "relative_intensity": null, "raman_active": true, "kinetic_energy": "Rb 100%"}, {"frequency_cm-1": 83, "symmetry": "Eg", "relative_intensity": null, "raman_active": true, "kinetic_energy": "Rb 93%"}, {"frequency_cm-1": 87, "symmetry": "Eg", "relative_intensity": null, "raman_active": true, "kinetic_energy": "F 93%", "motion": "turns NbF₆ groups"}, {"frequency_cm-1": 89, "symmetry": "Eu (⊥ c)", "relative_intensity": 18, "raman_active": false, "kinetic_energy": "Rb 51%, F 38%"}, {"frequency_cm-1": 95, "symmetry": "A2u (∥ c)", "relative_intensity": 5, "raman_active": false, "kinetic_energy": "Rb 55%, Nb 23%, F 22%"}, {"frequency_cm-1": 149, "symmetry": "Eu (⊥ c)", "relative_intensity": 0, "raman_active": false, "kinetic_energy": "F 87%", "motion": "bends NbF₆ groups"}, {"frequency_cm-1": 177, "symmetry": "A1u", "relative_intensity": null, "raman_active": false, "kinetic_energy": "F 100%", "motion": "bends NbF₆ groups"}, {"frequency_cm-1": 192, "symmetry": "A2u (∥ c)", "relative_intensity": 8, "raman_active": false, "kinetic_energy": "F 69%, Nb 31%", "motion": "bends NbF₆ groups"}, {"frequency_cm-1": 240, "symmetry": "Eg", "relative_intensity": null, "raman_active": true, "kinetic_energy": "F 100%", "motion": "bends NbF₆ groups"}, {"frequency_cm-1": 241, "symmetry": "A1g", "relative_intensity": null, "raman_active": true, "kinetic_energy": "F 100%", "motion": "bends NbF₆ groups"}, {"frequency_cm-1": 260, "symmetry": "Eu (⊥ c)", "relative_intensity": 9, "raman_active": false, "kinetic_energy": "F 77%, Nb 23%", "motion": "bends NbF₆ groups"}, {"frequency_cm-1": 337, "symmetry": "Eg", "relative_intensity": null, "raman_active": true, "kinetic_energy": "F 100%", "motion": "stretches Nb–F antisymmetrically"}, {"frequency_cm-1": 487, "symmetry": "A2u (∥ c)", "relative_intensity": 39, "raman_active": false, "kinetic_energy": "F 78%, Nb 22%", "motion": "stretches Nb–F antisymmetrically"}, {"frequency_cm-1": 520, "symmetry": "Eu (⊥ c)", "relative_intensity": 100, "raman_active": false, "kinetic_energy": "F 68%, Nb 32%", "motion": "stretches Nb–F antisymmetrically"}, {"frequency_cm-1": 588, "symmetry": "A1g", "relative_intensity": null, "raman_active": true, "kinetic_energy": "F 100%", "motion": "stretches Nb–F symmetrically"}]}, "ground_state": {"method": "r²SCAN", "program": "dft", "energy_above_hull_meV_per_atom": 0, "magnetic_order": "antiferromagnetic"}, "notes_on_the_results": {"notes": ["The Born charges, as means over directions and each element's atoms, are 1.28 for Rb, 4.18 for Nb and −1.12 for F. A line's dipole needn't follow from the mean Born charges, since their principal values run from −1.92 to −0.67 for F.", "The remaining notes are on the crystal's structure and ground state.", "Learned potentials relaxed some other structures of this formula and put them higher, and DFT didn't calculate them, so one may still be lower.", "Without a U, the gap in r²SCAN of a compound with moments on an open d shell can be several times too narrow."]}, "run_times": {"this_property": ["r²SCAN finite-difference Γ-point phonons with their ground state (18 atoms, 100 k-points, spin-polarised): 4.1 min on 16 vCPUs (Intel Xeon).", "r²SCAN single point with Berry-phase polarisation, 8 runs (18 atoms, 144 k-points, spin-polarised): 7 to 53 s each on 16 vCPUs, summing to 4.2 min.", "HSE06 single point (18 atoms, 36 k-points, spin-polarised): 15 s on 16 vCPUs (AMD EPYC).", "HSE06 DFPT permittivity and Born charges with their ground state (18 atoms, 36 k-points, further k-points of its own for the field's response, spin-polarised): 5.3 min on 32 vCPUs (Intel Xeon).", "Together these used 5.1 vCPU-hours."]}}